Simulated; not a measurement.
{"formula": "Cr8P5", "space_group": "Amm2", "property": "plasma frequency and Fermi velocity", "method": {"name": "r²SCAN", "program": "The DFT code and BoltzTraP2 26.3.1", "known_error": "In our tests on 28 metals, its plasma frequencies missed the measured ones by 13% in the median and were mostly too high, most of all in the magnets Fe and FeSn, at 1.7 and 2.6 times the measured."}, "notes": ["BoltzTraP2 interpolated the bands from 280 irreducible k-points. The sums over the Fermi surface are at 300 K, without spin–orbit coupling. The plasma frequency is Drude's, unscreened. All electrons are taken to have one mean free path λ, which isn't calculated. Correlations that make electrons heavier are left out.", "These are the figures of the magnetic order that is given, and can change much with that order.", "The remaining notes are on the crystal's structure and ground state.", "r²SCAN puts the magnetic metals Cr, Fe and Co too low in energy beside many of their compounds, so one that has been made can seem unstable, most of all where that element is among its competing phases.", "r²SCAN can give a metal moments that are too large, or that the real one lacks, and can choose the wrong order.", "r²SCAN's large moments on Cr made several metals' volumes over 5% too large in our tests."], "structure": {"cell": {"a": 3.422, "b": 16.615, "c": 6.235}, "sites": [["Cr", "2a", 0, 0, 0], ["Cr", "2b", 0.5, 0, 0.3718], ["Cr", "4d", 0, 0.1071, 0.6518], ["Cr", "4d", 0, 0.2343, 0.3594], ["Cr", "4e", 0.5, 0.1365, 1.0043], ["P", "2b", 0.5, 0, 0.7487], ["P", "4d", 0, 0.0963, 0.2712], ["P", "4e", 0.5, 0.2109, 0.6351]], "relaxed_in": "r²SCAN", "starting_structure": "a guess, made by putting other elements into another crystal's structure, and relaxing or resizing it with learned potentials"}, "values": {"plasma_frequency_eV": 1.66, "rms_fermi_velocity_1e5_m_per_s": 1.89, "resistivity_times_mean_free_path_1e-16_ohm_m2": 37.7, "lowest_plasma_frequency_eV": 0.84, "highest_plasma_frequency_eV": 2.32, "resistivity_times_mean_free_path_along_best_axis_1e-16_ohm_m2": 21.7, "resistivity_times_mean_free_path_along_worst_axis_1e-16_ohm_m2": 112}, "ground_state": {"method": "r²SCAN", "program": "dft", "energy_above_hull_meV_per_atom": 20, "magnetic_order": "antiferromagnetic"}, "notes_on_the_results": {"notes": ["The plasma frequency is 2.32 eV along a, 1.46 along c and 0.84 along b, with a root mean square of 1.66. On their own k-mesh, these sums have 0.40 states per eV and atom at the Fermi level.", "The resistivity times λ is 21.7 × 10⁻¹⁶ Ω m² along a, 40.7 along c and 112 along b, with a harmonic mean of 37.7."]}, "run_times": {"this_property": ["r²SCAN single point with band energies, 5 runs (26 atoms, 264 k-points, spin-polarised): from 49 s (bands at 51 k-points) to 4.2 min (bands at 320 k-points) on 16 vCPUs (AMD EPYC), summing to 13 min.", "BoltzTraP2, band interpolation and Boltzmann transport, 3 runs (26 atoms, 20 bands): from 3 s (51 irreducible k-points) to 4 s (280 irreducible k-points) on 4 vCPUs (AMD EPYC), summing to 10 s.", "Together these used 3.4 vCPU-hours."]}}